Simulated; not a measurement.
{"formula": "Y2C2F", "space_group": "C2/c", "property": "electric field gradients and quadrupole couplings", "method": {"name": "r²SCAN", "program": "dft", "known_error": "In our tests on 74 crystals, 83 quadrupole couplings of various elements lay typically 10% from the measured ones, and within 25% four times in five, though small ones can be far off."}, "notes": ["The gradients are for atoms at rest. Vzz is the tensor's principal value of largest size."], "caution": "Some of these results are doubtful; see the notes after them.", "values": {"sites": {"Y": {"Vzz_1e21_V_per_m2": -6.09, "asymmetry": 0.87}, "C": {"Vzz_1e21_V_per_m2": -2.97, "asymmetry": 0.53, "Vzz_axis": "towards a neighbouring C"}, "F": {"Vzz_1e21_V_per_m2": -3.9, "asymmetry": 0.32}}}, "structure": {"cell": {"a": 12.503, "b": 4.274, "c": 6.318, "beta": 108.88}, "sites": [["Y", "8f", 0.1425, 0.1779, 0.111], ["C", "8f", 0.2189, 0.3763, 0.5148], ["F", "4e", 0, 0.9532, 0.25]], "relaxed_in": "r²SCAN", "starting_structure": "a calculated one from the Alexandria database"}, "ground_state": {"method": "r²SCAN", "program": "dft", "energy_above_hull_meV_per_atom": 105, "magnetic_order": "none"}, "notes_on_the_results": {"notes": ["By Löwdin's projections, C's p orbital along the axis of Vzz holds 1.16 electrons, and the two across it 1.08 each on average. These counts move charge from anions to cations, so they compare only between sites with like neighbours, and to about 0.03 electron. In our tests an imbalance of under 0.2 electron followed the gradient poorly.", "At Y and F, a coarser mesh of k-points may change the gradient by up to a quarter, or by 0.04 × 10²¹ V/m² where it is small.", "Where the asymmetry is near 1, Vzz's sign and axis say little."]}, "run_times": {"this_property": ["r²SCAN single point with electric field gradients, 2 runs (10 atoms): 13 s (1,250 k-points) and 29 s (2,640 k-points) on 16 vCPUs.", "r²SCAN single point (10 atoms, 576 k-points): 14 s on 16 vCPUs (AMD EPYC).", "Together these used 15 vCPU-minutes."]}}